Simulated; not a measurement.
{"formula": "BaMn(CO3)2", "space_group": "R-3", "property": "orbital make-up of the electronic states", "method": {"name": "r²SCAN+U (U = 1.7 eV on Mn), with Löwdin's projections of the states", "program": "our DFT code", "known_error": "In our tests on eleven compounds of Cr to Ni, VASP's U, which acts on other orbitals than our DFT code's, gave the d states 1 to 9 points more of the valence edge, in one made the lowest empty state another band's, and moved the d states' centre up by up to 0.4 eV and the anion's p down by up to 0.6 in the five where those were compared, while another choice of orbitals often changes a share by 10 to 60% of itself."}, "notes": ["Our DFT code projects the states on free atoms' orbitals, made orthogonal by Löwdin's method, and our own script averages over energy, so counts and shares are approximate.", "A shell's centre is the mean energy of the middle 80% of its filled states, over all its element's atoms, and its marks are the means around their 10% and 90% points. Its count includes its share of the bonds, so a formally empty shell has one too.", "What a shell has below the lowest energy that is counted, as in the 2s bands of N, O and F, is left out, so its count can be short.", "Energies are from the valence-band top, and states are counted down to −12 eV, or −17 for Ba 5p. A shell may have gaps between its marks, so its centre is a mean and needn't be a level. Weight in a distant band can pull a mark far out, and the centre too.", "The U lowers the filled states of the shell that it acts on and raises the empty ones, so these figures depend on its size.", "The shares of the highest filled and the lowest empty state are means over any states that are degenerate with them. Those within 0.3 eV can differ, since a flatter band nearby can outweigh that state.", "The rest of the states lies in shells that aren't named, such as most elements' outer s, or in no orbital, as between the atoms. Most metals' empty p shells aren't projected on, so their neighbours' counts and shares take in part of that weight.", "The empty d shell of Ba is projected on for the shares, and not for the counts.", "The d shell of Ba is wide enough to take in part of the neighbours' states, so its weight in the filled states can be too high.", "These states are calculated without spin–orbit coupling, which would split Ba 5p.", "The remaining notes are on the crystal's structure and ground state.", "In our tests on oxides of divalent Mn or Ni, the gap in r²SCAN with a U was mostly too narrow, by up to 1.8 eV.", "r²SCAN+U can choose the wrong magnetic order, or give one to a crystal that really has none."], "structure": {"cell": {"a": 5.103, "c": 17.265}, "sites": [["Ba", "3a", 0, 0, 0], ["Mn", "3b", 0, 0, 0.5], ["C", "6c", 0, 0, 0.2417], ["O", "18f", 0.0484, 0.4738, 0.9103]], "relaxed_in": "r²SCAN+U (U = 1.7 eV on Mn)", "starting_structure": "a calculated one from the Open Quantum Materials Database"}, "values": {"filled_shells": {"Ba 5p": {"electrons_per_atom": 6.0, "centre_eV": -11.58, "lower_mark_eV": -11.7, "upper_mark_eV": -10.4}, "Mn 3d": {"electrons_per_atom": 5.2, "centre_eV": -2.02, "lower_mark_eV": -4.8, "upper_mark_eV": -0.3}, "C 2p": {"electrons_per_atom": 1.4, "centre_eV": -6.89, "lower_mark_eV": -7.6, "upper_mark_eV": -6.0}, "O 2p": {"electrons_per_atom": 4.9, "centre_eV": -4.08, "lower_mark_eV": -8.1, "upper_mark_eV": -1.3}}, "shares_within_0.3_eV_of_the_valence_band_top_percent": {"Mn 3d": 56, "O 2p": 38, "C 2p": 1, "the rest": 4}, "shares_within_0.3_eV_of_the_conduction_band_bottom_percent": {"C 2p": 35, "Mn 3d": 21, "O 2p": 17, "Ba 5d": 4, "the rest": 24}, "shares_of_the_highest_filled_state_percent": {"Mn 3d": 56, "O 2p": 39, "the rest": 4}, "shares_of_the_lowest_empty_state_percent": {"C 2p": 37, "Mn 3d": 19, "O 2p": 17, "the rest": 28}}, "ground_state": {"method": "r²SCAN+U", "program": "our DFT code", "energy_above_hull_meV_per_atom": 15, "magnetic_order": "antiferromagnetic"}, "notes_on_the_results": {"notes": ["The highest energy at which Ba 5p holds most of the states is −11.47 eV, and the next band begins 1.65 eV above that."]}, "run_times": {"this_property": ["Our DFT code, r²SCAN+U single point with density of states, 2 runs (20 atoms, 90 k-points, 840-point k-mesh for the density of states, spin-polarised): 2.1 to 2.2 min each on 16 vCPUs (AMD EPYC).", "Of these, the runs added for the analysis of the shells (methods run: r²SCAN+U) used 34 vCPU-minutes.", "Of these, the runs added for the analysis of the band edges (methods run: r²SCAN+U) used 35 vCPU-minutes.", "A calculation may also rest on runs that weren't added for it."]}}